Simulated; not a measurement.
{"formula": "MgGa2S4", "space_group": "I-42m", "property": "elastic stiffness", "method": {"name": "r²SCAN, from the stresses under strains of about 1% with the atoms relaxed, at 0 K", "program": "dft", "known_error": "In our tests of r²SCAN on semiconductors and insulators without moments, the bulk modulus was typically 6% from the measured one (167 crystals), and the shear modulus 4%, mostly too high (57)."}, "notes": ["The constants are the independent ones, in Voigt's notation, with x along a and y in the plane of a and b.", "The first three moduli are a polycrystal's, as Hill's means of Reuss's and Voigt's bounds, and they give the sound speeds and the Debye temperature. The hydrostatic bulk modulus is a single crystal's, in the limit of zero pressure. The minimum conductivity is Cahill's estimate of what vibrations alone would carry in the same solid fully disordered, at high temperature, and isn't the crystal's.", "An elastically stable crystal can still have unstable vibrations.", "The remaining notes are on the crystal's structure and ground state.", "The gap in r²SCAN is typically 20 to 30% too narrow, by our tests."], "caution": "Some of these results are doubtful; see the notes after them.", "structure": {"cell": {"a": 5.195, "c": 11.398}, "sites": [["Mg", "2a", 0, 0, 0], ["Ga", "4d", 0, 0.5, 0.25], ["S", "8i", 0.2357, 0.2357, 0.3702]], "relaxed_in": "r²SCAN", "starting_structure": "a calculated one from the Alexandria database"}, "values": {"bulk_modulus_GPa": 47.4, "shear_modulus_GPa": 23.7, "young_modulus_GPa": 60.8, "poisson_ratio": 0.29, "elastically_stable": true, "elastic_constants_GPa": {"C11": 72.9, "C12": 55.2, "C13": 29.2, "C33": 63.0, "C44": 26.0, "C66": 54.4}, "density_g_per_cm3": 3.15, "hydrostatic_bulk_modulus_GPa": 46.3, "bulk_modulus_bounds_GPa": [46.3, 48.4], "shear_modulus_bounds_GPa": [19.7, 27.6], "universal_anisotropy_index": 2.1, "bulk_over_shear_modulus": 2.0, "young_moduli_along_x_y_z_GPa": [30.1, 30.1, 49.7], "linear_compressibilities_along_x_y_z_per_TPa": [5.31, 5.31, 11.0], "longitudinal_sound_speed_km_per_s": 5.0, "transverse_sound_speed_km_per_s": 2.74, "mean_sound_speed_km_per_s": 3.05, "debye_temperature_K": 325, "minimum_lattice_thermal_conductivity_W_per_m_K": 0.74}, "ground_state": {"method": "r²SCAN", "program": "dft", "energy_above_hull_meV_per_atom": 23, "magnetic_order": "none"}, "notes_on_the_results": {"notes": ["The crystal is so anisotropic that its polycrystal's shear modulus, and what follows from that, is only a rough guide.", "The remaining notes are on the crystal's structure and ground state.", "The crystal lies 23 meV per atom above another structure of this formula, one from the Materials Project in space group C2/c."]}, "run_times": {"this_property": ["r²SCAN relaxation in a fixed cell for the elastic constants, 2 runs (7 atoms, 147 k-points): 17 s (5 steps) and 17 s (4 steps) on 16 vCPUs (Intel Xeon).", "r²SCAN relaxation in a fixed cell for the elastic constants, 3 runs (7 atoms, 147 k-points): from 16 s (1 step) to 38 s (4 steps) on 4 vCPUs (Intel Xeon), summing to 90 s.", "Together these used 15 vCPU-minutes."]}}